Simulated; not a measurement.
{"formula": "MoO3", "space_group": "P2_1/m", "property": "Seebeck coefficient against doping and temperature", "of": {"carriers": "electrons"}, "method": {"name": "Boltzmann equation at a constant relaxation time, on r²SCAN's bands with spin–orbit coupling and without rVV10", "program": "The DFT code and BoltzTraP2 26.3.1"}, "notes": ["BoltzTraP2 interpolated the bands from 454 k-points that symmetry leaves distinct, and misses further points near the edges by about 1 meV.", "Each mass is that of one parabolic band with as many electrons and the same conductivity or Seebeck coefficient.", "While one sign of carrier conducts, the coefficient depends on how the relaxation time changes with energy, and not on its length. The second set of values has scattering in proportion to the density of states, which in doped crystals missed measurements by more, nearly always falling short, and sometimes had the wrong sign.", "The highest power factor is sought among the dopings of 10¹⁷ to 10²¹ per cm³ that give the coefficient the carriers' own sign, and leave the Fermi level within 0.5 eV of the gap.", "Doping only moves the Fermi level in the static crystal's bands, which is crude at 10²¹ per cm³. Phonon drag and polarons are left out, and whether the crystal can be so doped or so heated isn't calculated.", "The remaining notes are on the crystal's structure and ground state.", "The gap in r²SCAN+rVV10 is typically 20 to 30% too narrow, by our tests."], "caution": "Some of these results are doubtful; see the notes after them.", "values": {"net_doping_per_cm3": [1e+18, 1e+19, 1e+20, 1e+21], "seebeck_coefficient_microvolt_per_K": {"300 K": [-598, -400, -208, -64], "600 K": [-685, -487, -291, -114], "900 K": [-734, -536, -339, -153]}, "seebeck_coefficient_with_scattering_by_density_of_states_microvolt_per_K": {"300 K": [-562, -364, -168, -50], "600 K": [-640, -442, -247, -82], "900 K": [-688, -490, -293, -111]}, "seebeck_coefficient_by_axis_microvolt_per_K": {"best conducting": {"300 K": [-600, -402, -210, -66], "600 K": [-689, -491, -295, -120], "900 K": [-741, -543, -346, -162]}, "second": {"300 K": [-596, -398, -205, -60], "600 K": [-678, -480, -284, -103], "900 K": [-722, -523, -326, -137]}, "third": {"300 K": [-573, -376, -188, -67], "600 K": [-706, -508, -319, -200], "900 K": [-818, -620, -426, -256]}}, "conductivity_over_relaxation_time_1e18_per_ohm_m_s": {"300 K": [0.025, 0.25, 2.5, 23], "600 K": [0.024, 0.24, 2.4, 22], "900 K": [0.022, 0.22, 2.2, 21]}, "conductivity_over_relaxation_time_by_axis_1e18_per_ohm_m_s": {"best conducting": {"300 K": [0.047, 0.47, 4.6, 44], "600 K": [0.045, 0.45, 4.5, 43], "900 K": [0.043, 0.43, 4.3, 41]}, "second": {"300 K": [0.029, 0.29, 2.9, 25], "600 K": [0.027, 0.27, 2.6, 23], "900 K": [0.024, 0.24, 2.4, 21]}, "third": {"300 K": [0.0001, 0.00099, 0.0091, 0.066], "600 K": [8.6e-05, 0.00086, 0.0084, 0.089], "900 K": [0.0001, 0.001, 0.011, 0.13]}}, "fermi_level_above_the_conduction_band_bottom_eV": {"300 K": [-0.12, -0.06, 0.01, 0.14], "600 K": [-0.29, -0.17, -0.05, 0.13], "900 K": [-0.48, -0.3, -0.12, 0.1]}, "conductivity_mass_in_electron_masses": {"300 K": [1.1, 1.1, 1.1, 1.2], "600 K": [1.2, 1.2, 1.2, 1.3], "900 K": [1.3, 1.3, 1.3, 1.4]}, "seebeck_mass_in_electron_masses": {"300 K": [2.3, 2.2, 2.2, 2.2], "600 K": [2.2, 2.2, 2.2, 2.1], "900 K": [2.2, 2.2, 2.1, 2.1]}, "highest_power_factor_over_relaxation_time_1e10_W_per_m_K2_s": {"300 K": 13, "600 K": 31, "900 K": 49}, "doping_at_that_power_factor_per_cm3": {"300 K": 4e+20, "600 K": 6e+20, "900 K": 9e+20}, "seebeck_coefficient_at_that_power_factor_microvolt_per_K": {"300 K": -121, "600 K": -154, "900 K": -159}, "gap_of_these_bands_eV": 2.33}, "structure": {"cell": {"a": 3.906, "b": 3.677, "c": 7.076, "beta": 103.56}, "sites": [["Mo", "2e", 0.1672, 0.25, 0.2102], ["O", "2e", 0.2275, 0.25, 0.4517], ["O", "2e", 0.5961, 0.25, 0.1778], ["O", "2e", 0.9438, 0.25, 0.8674]], "relaxed_in": "r²SCAN+rVV10", "starting_structure": "a calculated one from the Materials Project"}, "ground_state": {"method": "r²SCAN+rVV10", "program": "dft", "energy_above_hull_meV_per_atom": 24, "magnetic_order": "none"}, "notes_on_the_results": {"notes": ["The bands have a gap of 2.33 eV, against a gap of 2.33 eV without spin–orbit coupling.", "Within 0.3 eV of their bottom, the conduction bands have minima at the zone-boundary point k = (0, 0, 0.5) (one valley), at the zone-boundary point k = (0, 0, 0.5) (one valley, 0.07 eV higher) and at a point near k = (0, 0.3, 0) (2 valleys, 0.30 eV higher). Here k is in the reciprocal axes of the conventional cell. Valleys with a barrier of under 15 meV between them count as one.", "The values without an axis are for grains of all orientations side by side. In so low a symmetry the axes are the conductivity's principal ones, which are found anew at each doping and temperature. It can conduct under 5% as well along the third as it does at best, so the coefficient there is of little use.", "The remaining notes are on the crystal's structure and ground state.", "The crystal lies 24 meV per atom above another structure of this formula, in space group P2_1/c."], "on_the_method": {"known_error": "In our only tests with gaps over 1 eV in r²SCAN, on three oxides and TiCoSb, whose gaps reach 2.2 eV, it fell short of all 14 measured coefficients, typically by a third."}}, "run_times": {"this_property": ["r²SCAN single point, 2 runs (8 atoms): 6 s (90 k-points) and 10 s (384 k-points) on 4 vCPUs (AMD EPYC).", "r²SCAN single point with band energies, 3 runs (8 atoms, 90 k-points): from 7 s (bands at 32 k-points) to 9 s (bands at 180 k-points) on 4 vCPUs (AMD EPYC), summing to 23 s.", "r²SCAN+SOC single point with band energies, 3 runs (8 atoms, 90 k-points): from 9 s (bands at 118 k-points) to 14 s (bands at 259 k-points) on 16 vCPUs (AMD EPYC), summing to 34 s.", "BoltzTraP2, band interpolation and Boltzmann transport (8 atoms, 8 bands, 454 irreducible k-points): 9 s on 4 vCPUs (AMD EPYC).", "BoltzTraP2, band interpolation and search for valleys (8 atoms, 8 bands, 454 irreducible k-points): 6 s on 4 vCPUs (AMD EPYC).", "Together these used 13 vCPU-minutes."]}}